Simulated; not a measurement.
{"reaction": "[InCl₂(H₂O)₄]⁺ + Cl⁻ ⇌ [InCl₃(H₂O)₃] + H₂O", "what": "Binding of Cl⁻, to give In(III) with 3 × chloride, at a net charge of 0", "ligand": {"name": "chloride", "as_a_neutral_molecule": "HCl", "SMILES_without_its_movable_protons,_and_with_its_donors_numbered": "[Cl-:1]"}, "about": "An equilibrium in water at 25 °C and infinite dilution, of the sort that decides what wet etches, cleans and polishes dissolve and keep in solution. A complex here has one central atom, and is given in its lowest form found, with whatever number of bound waters that has. Ions and ligands are crossed to fill series, so many of these species would really precipitate, polymerise or react further, or form too slowly to be seen, and none of that is considered.", "series": ["Binding of Cl⁻, to give M(III) with 3 × chloride, at a net charge of 0", "Binding of L, with a charge of −1, to give In(III) with 3 × L, at a net charge of 0", "Binding of Cl⁻, to give In(III) with n × chloride, at a net charge of +3 − n"], "method": {"solvent": "There are two models of the water, both inside a continuum. The fuller one gives each solute 12 explicit outer waters, beyond any that are bound to its centre. The other has no outer waters. The continuum has no hydrogen bonds, and hydrates small or highly charged ions too weakly, so without outer waters a reaction that neutralises charge is often too favourable by many powers of ten.", "structures": "The learned potential OrbMol-v2, with a cheap continuum and corrections from DFT, searched the number of bound waters, the donors, the protons' places, the shape and the conformation. The lowest forms were then relaxed in B3LYP-D4 by PySCF, in C-PCM water with SMD's radii, with def2-SVP on H to F, def2-TZVP on heavier atoms (less the main groups' f functions), and diffuse functions on N, chalcogens and halogens. They were ranked by their free energy in ωB97M-V, the main method, less 8 kJ/mol for each bound water, which is our estimate of its gain from outer waters. The lowest was given outer waters, as were any close second and any likely form with one or two more bound waters, which may last only among outer ones. The lowest of those was then taken, by that method and the potential's vibrations, or by DFT's own where those were in doubt. It's used in every method. The model with no outer waters uses the form from which that cluster was begun, which needn't be its own lowest. Except under its clusters, a species is described below as it is with no outer waters.", "outer_waters": "The learned potential searched about 250 arrangements of the outer waters on that form, and B3LYP-D4 relaxed the whole of the likeliest cluster in which the solute keeps its protons and ligands. Its vibrations are from one-sided differences of DFT's forces, less the potential's estimate of their anharmonic error. A solute X has the chemical potential of X(H₂O)₁₂, less that of (H₂O)₁₂ at a twelfth of the liquid's concentration. One minimum so stands for the liquid's many arrangements. Bound waters may come off as it relaxes, which leaves more than 12 outer ones, and those further ones are subtracted at water's own chemical potential. The solute's conformation isn't searched again among the waters, so it may keep an inner hydrogen bond that they would really open. A free ligand, or an ion with only water's ligands, usually has the mean of two or three independent searches. Any CCSD(T) value with outer waters is ωB97M-V's, plus what CCSD(T) changes in the reaction without them, in which each proton is for this counted as H₃O⁺ less H₂O. There is none if a species has another form among the waters.", "free_energies": "All methods share the terms for nuclear motion: a rigid rotor with B3LYP-D4's unscaled harmonic vibrations, from differences of its forces, with Grimme's free-rotor entropy for modes under about 100 cm⁻¹. Small imaginary wavenumbers, which waters' nearly free turns often give, count as real. The terms include the spin's multiplicity and the symmetry number, which for a complex and its clusters is that of its donors on the nearest ideal polyhedron, halved if it's chiral and its ligand isn't. A linear complex has the whole molecule's, if that is larger. Other forms, conformers and orbital degeneracy aren't counted. Solutes are at 1 mol/L, and water is the pure liquid.", "energies": "Final energies are single points by PySCF, in the def2-TZVPD basis with density fitting, in SMD's continuum of water at 25 °C, with SMD18's radii for Br and I and at least 2 Å for each metal. Elements past Kr have def2's scalar-relativistic core potentials, and there is no other relativity, no spin–orbit coupling and no counterpoise correction. The second continuum is C-PCM, with 1.2 times the van der Waals radii (1.32 Å for H, and at least 2.4 Å for metals) and no surface tensions. The values in a vacuum are on the same structures. There most ions with two or more negative charges don't bind their last electrons, which only the basis holds in. CCSD(T) is a composite estimate of its basis limit in a vacuum, with ωB97M-V's solvation energy added: Hartree–Fock in quadruple zeta, MP2's correlation extrapolated from triple and quadruple zeta (both by PySCF), and Psi4's DLPNO-CCSD(T) less its local MP2 in triple zeta, with its normal cut-offs, but for a tight one on pairs and looser ones on triples. The bases are jun-cc-pV(n+d)Z for H, B to F and Al to Cl, cc-pwCVnZ for the d block, and aug-cc-pwCVnZ less its highest diffuse shell for the heavier p block, with core potentials from Cu on. The d block's outer cores and the heavier p block's d shells are correlated, and other cores are frozen. On 14 small reactions of ours, the local approximation was 0.014 eV (0.6% of their mean size) from canonical CCSD(T) on average, and at most 0.04 eV (3%), and bound every complex a little too weakly.", "water": "With outer waters, a water molecule's chemical potential is the step from (H₂O)₁₂ to (H₂O)₁₃, by the means of about 16 searches of each. Without them, it's that of one molecule in the continuum, at 55.34 mol/L.", "properties": "Charges, spins and Wiberg's bond orders are of ωB97M-V's orbitals in SMD, in intrinsic atomic orbitals that are built on the free atoms' Hartree–Fock orbitals. The frontier levels are that calculation's too, where the lowest empty one is often a diffuse state, and the dipole is about the centre of mass.", "tests": "Of 464 species that were searched again with twice the starts, 13 came out over 14 kJ/mol lower with outer waters, which is 2.5 powers of ten in a constant, and 13 as much higher. The largest fall was 25 kJ/mol. Of 925 searches of outer waters on ions that had several, 1 ended over 25 kJ/mol above their middle one, or the lower of two. Such a stray is left out, but wouldn't be noticed in a complex with a ligand, which nearly always has only one. In 189 reactions with no outer waters, ωB97M-V/def2-QZVPPD was 2.9 kJ/mol from the main method on average (4.2% of their free energies' mean size). In 189 reactions with no outer waters, ωB97M-V by Psi4 was 0.9 kJ/mol from the main method on average (1.3% of their free energies' mean size).", "runs": "The runs below include those on rival forms, whose warnings needn't apply to the forms that are used."}, "results": [{"model": "with 12 outer waters", "equation": "[InCl₂(H₂O)₄]⁺ + Cl⁻ ⇌ [InCl₃(H₂O)₃] + H₂O", "known_error": "Against 553 binding constants that were measured, or follow from measured constants, ωB97M-V's values with 12 outer waters were 2.5 powers of ten off on average (50% of their mean size), with a mean error of +1.8. The other methods' average misses were: PBE0-D3(BJ) 3.3, r²SCAN-D4 2.9, CCSD(T) 2.5 (on 131). Between like-charged cases that differ only in the ion or the ligand, the 2741 changes were off by 67% of their measured mean size, and 92% of the 1754 of a power of ten or more had the right sign. Within one oxidation state, the 2708 changes were off by 67% of their measured mean size, and 92% of the 1736 of a power of ten or more had the right sign. The check of ωB97M-V, whose marks were 2 powers of ten, 50% and 85%, was missed. For the 270 with a ligand that we class, like this one, as binding by one donor, the mean error was +0.3, with a standard deviation of 1.9. For the 47 with this case's charges, the mean error was +0.0, with a standard deviation of 2.1. For the 17 with this ion, the mean error was +0.4, with a standard deviation of 2.4. For the 39 with this ligand, the mean error was −1.0, with a standard deviation of 2.0.", "scatter": "Independent searches of one solute's outer waters scatter by about 6 kJ/mol, which here is a standard deviation of about 1.5 in the value.", "log₁₀ K of binding": {"ωB97M-V": -4.1, "PBE0-D3(BJ)": -3.5, "r²SCAN-D4": -4.7, "CCSD(T)": -3.2}, "agreement": "The 4 methods agree in sign, and span 1.5, or 37% of ωB97M-V's value. They share the structures and the model of the water, whose errors aren't in that spread."}, {"model": "with no outer waters", "equation": "[InCl₂(H₂O)₄]⁺ + Cl⁻ ⇌ [InCl₃(H₂O)₃] + H₂O", "known_error": "Against 553 binding constants that were measured, or follow from measured constants, ωB97M-V's values with no outer waters were 9.3 powers of ten off on average (185% of their mean size), with a mean error of +9.3. The other methods' average misses were: PBE0-D3(BJ) 10.0, r²SCAN-D4 10.1, LC-ωPBE-D3(BJ) 10.4, CCSD(T) 9.1 (on 188). Between like-charged cases that differ only in the ion or the ligand, the 2741 changes were off by 121% of their measured mean size, and 93% of the 1754 of a power of ten or more had the right sign. Within one oxidation state, the 2708 changes were off by 120% of their measured mean size, and 93% of the 1736 of a power of ten or more had the right sign. The check of ωB97M-V, whose marks were 2 powers of ten, 50% and 85%, was missed. For the 270 with a ligand that we class, like this one, as binding by one donor, the mean error was +6.9, with a standard deviation of 5.1. For the 47 with this case's charges, the mean error was +7.4, with a standard deviation of 4.2. For the 17 with this ion, the mean error was +11.2, with a standard deviation of 5.1. For the 39 with this ligand, the mean error was +8.3, with a standard deviation of 4.2.", "log₁₀ K of binding": {"ωB97M-V": 9.3, "PBE0-D3(BJ)": 9.9, "r²SCAN-D4": 9.7, "LC-ωPBE-D3(BJ)": 9.6, "CCSD(T)": 10.3}, "agreement": "The 5 methods agree in sign, and span 1.0, or 11% of ωB97M-V's value. They share the structures and the model of the water, whose errors aren't in that spread.", "in_another_continuum": {"ωB97M-V in C-PCM": 9.4}}], "free_energy's_parts_kJ_per_mol": {"ωB97M-V energy in a vacuum": -561.8, "ωB97M-V SMD solvation": 506.9, "B3LYP-D4 nuclear motion, with spin and symmetry": 1.9, "total with no outer waters": -53.1, "ωB97M-V change to the model with outer waters": 76.8, "total with 12 outer waters": 23.6}, "species": [{"species": "[InCl₂(H₂O)₄]⁺", "spin": "singlet", "coordination_number": 6, "shape": "octahedral", "opposite_each_other": ["Cl and H₂O", "Cl and H₂O", "H₂O and H₂O"], "bonds_to_the_centre": [{"donor": "Cl", "B3LYP-D4_lengths_Å": [2.428, 2.432], "ωB97M-V_bond_orders": [0.7, 0.7]}, {"donor": "H₂O", "B3LYP-D4_lengths_Å": [2.268, 2.272, 2.275, 2.277], "ωB97M-V_bond_orders": [0.27, 0.27, 0.26, 0.26]}], "ωB97M-V_charges_e": {"In": 1.39, "Cl, on average": -0.53, "H₂O, on average": 0.17}, "most_positive_proton": {"on": "O", "ωB97M-V_charge_e": 0.442, "B3LYP-D4_bond_length_Å": 0.973}, "ωB97M-V_levels_eV": {"highest filled": -10.582, "lowest empty": -0.055}, "ωB97M-V_dipole_D": 18.43, "ωB97M-V_SMD_solvation_energy_kJ_per_mol": -423.1, "CCSD_T1_diagnostic": 0.0115, "B3LYP-D4_zero_point_energy_kJ_per_mol": 262.9, "symmetry_number": 2, "searched": {"relaxations by the learned potential": 264, "constitutions ranked by DFT": 12, "forms that DFT began to relax": 8}, "other_forms": [{"form": "[InCl₂(H₂O)₅]⁺", "spin": "singlet", "shape": "pentagonal bipyramidal", "donors": {"Cl": 2, "H₂O": 5}, "free_energy_above_it_with_no_outer_waters_kJ_per_mol": {"ωB97M-V": 20.7, "PBE0-D3(BJ)": 25.9, "r²SCAN-D4": 19.5, "LC-ωPBE-D3(BJ)": 27.7}}, {"form": "[InCl₂(H₂O)₃]⁺", "spin": "singlet", "shape": "trigonal bipyramidal", "donors": {"Cl": 2, "H₂O": 3}, "free_energy_above_it_with_no_outer_waters_kJ_per_mol": {"ωB97M-V": 22.5, "PBE0-D3(BJ)": 17.8, "r²SCAN-D4": 25.8, "LC-ωPBE-D3(BJ)": 18.3}}], "forms_compared_with_outer_waters": {"about": "Each is from its own search, and as DFT left it. Their free energies are by ωB97M-V and the learned potential's vibrations, and are unsure by about 10 kJ/mol. ", "forms": [{"form": "[InCl₂(H₂O)₄]⁺", "spin": "singlet", "shape": "octahedral", "donors": {"Cl": 2, "H₂O": 4}, "free_energy_kJ_per_mol": 0}, {"form": "[InCl₂(H₂O)₅]⁺", "spin": "singlet", "shape": "pentagonal bipyramidal", "donors": {"Cl": 2, "H₂O": 5}, "free_energy_kJ_per_mol": 36}]}, "its_clusters_with_outer_waters": [{"hydrogen_bonds_given_to_the_outer_waters": 8, "hydrogen_bonds_taken_from_them": 3, "ωB97M-V_charge_on_them_e": 0.58, "B3LYP-D4_bonds_to_the_centre_Å": {"Cl": [2.483, 2.5], "H₂O": [2.218, 2.224, 2.234, 2.267]}, "ωB97M-V_chemical_potential_less_that_with_no_outer_waters_kJ_per_mol": -39.7}]}, {"species": "Cl⁻", "spin": "singlet", "ωB97M-V_most_negative_donor's_charge_e": -1.0, "ωB97M-V_levels_eV": {"highest filled": -8.9, "lowest empty": 2.17}, "ωB97M-V_dipole_D": 0.0, "ωB97M-V_SMD_solvation_energy_kJ_per_mol": -269.7, "CCSD_T1_diagnostic": 0.0066, "B3LYP-D4_zero_point_energy_kJ_per_mol": 0.0, "symmetry_number": 1, "its_clusters_with_outer_waters": [{"hydrogen_bonds_given_to_the_outer_waters": 0, "hydrogen_bonds_taken_from_them": 4, "ωB97M-V_charge_on_them_e": -0.25, "ωB97M-V_chemical_potential_less_that_with_no_outer_waters_kJ_per_mol": -32.2}, {"hydrogen_bonds_given_to_the_outer_waters": 0, "hydrogen_bonds_taken_from_them": 4, "ωB97M-V_charge_on_them_e": -0.27, "ωB97M-V_chemical_potential_less_that_with_no_outer_waters_kJ_per_mol": -30.5}, {"hydrogen_bonds_given_to_the_outer_waters": 0, "hydrogen_bonds_taken_from_them": 4, "ωB97M-V_charge_on_them_e": -0.26, "ωB97M-V_chemical_potential_less_that_with_no_outer_waters_kJ_per_mol": -31.9}]}, {"species": "[InCl₃(H₂O)₃]", "spin": "singlet", "coordination_number": 6, "shape": "distorted octahedral", "opposite_each_other": ["Cl and H₂O", "Cl and H₂O", "Cl and H₂O"], "bonds_to_the_centre": [{"donor": "Cl", "B3LYP-D4_lengths_Å": [2.459, 2.459, 2.46], "ωB97M-V_bond_orders": [0.65, 0.65, 0.65]}, {"donor": "H₂O", "B3LYP-D4_lengths_Å": [2.318, 2.32, 2.323], "ωB97M-V_bond_orders": [0.23, 0.23, 0.23]}], "ωB97M-V_charges_e": {"In": 1.23, "Cl, on average": -0.56, "H₂O, on average": 0.15}, "most_positive_proton": {"on": "O", "ωB97M-V_charge_e": 0.436, "B3LYP-D4_bond_length_Å": 0.973}, "ωB97M-V_levels_eV": {"highest filled": -10.292, "lowest empty": 0.079}, "ωB97M-V_dipole_D": 14.76, "ωB97M-V_SMD_solvation_energy_kJ_per_mol": -155.1, "CCSD_T1_diagnostic": 0.0111, "B3LYP-D4_zero_point_energy_kJ_per_mol": 202.4, "symmetry_number": 3, "searched": {"relaxations by the learned potential": 352, "constitutions ranked by DFT": 13, "forms that DFT began to relax": 12}, "other_forms": [{"form": "[InCl₃(H₂O)₂]", "spin": "singlet", "shape": "trigonal bipyramidal", "donors": {"Cl": 3, "H₂O": 2}, "free_energy_above_it_with_no_outer_waters_kJ_per_mol": {"ωB97M-V": 3.7, "PBE0-D3(BJ)": -2.4, "r²SCAN-D4": 6.1, "LC-ωPBE-D3(BJ)": -2.0}}, {"form": "[InCl₃(H₂O)]", "spin": "singlet", "shape": "tetrahedral", "donors": {"Cl": 3, "H₂O": 1}, "free_energy_above_it_with_no_outer_waters_kJ_per_mol": {"ωB97M-V": 13.6, "PBE0-D3(BJ)": 3.1, "r²SCAN-D4": 18.8, "LC-ωPBE-D3(BJ)": 4.3}}], "B3LYP-D4_harmonic_wavenumbers_cm⁻¹": "49 86 87 93 102 111 124 128 136 145 151 175 232 234 279 293 295 312 502 506 521 632 637 645 1573 1582 1585 3732 3733 3734 3807 3808 3809", "B3LYP-D4_atoms_Å": "In 0.000 0.000 0.000; Cl 1.647 -0.458 1.768; Cl 1.397 -0.141 -2.018; Cl -0.301 2.430 0.220; O -1.761 -0.254 1.489; O -1.863 -0.171 -1.377; O -0.413 -2.280 -0.050; H -2.686 0.074 -0.920; H -1.779 0.400 2.208; H 0.385 -2.829 0.032; H -1.765 -1.123 1.926; H -0.845 -2.569 -0.872; H -1.834 0.385 -2.174", "its_clusters_with_outer_waters": [{"hydrogen_bonds_given_to_the_outer_waters": 6, "hydrogen_bonds_taken_from_them": 6, "ωB97M-V_charge_on_them_e": 0.24, "B3LYP-D4_bonds_to_the_centre_Å": {"Cl": [2.496, 2.497, 2.519], "H₂O": [2.261, 2.268, 2.283]}, "ωB97M-V_chemical_potential_less_that_with_no_outer_waters_kJ_per_mol": -3.6}], "the_first_cluster's_B3LYP-D4_atoms_Å": "In 0.000 0.000 0.000; Cl 1.632 -0.254 1.872; Cl 1.559 -0.702 -1.850; Cl 0.290 2.469 -0.239; O -1.755 0.301 1.406; O -1.629 0.092 -1.597; O -0.580 -2.168 0.272; H -2.442 0.574 -1.281; H -1.700 1.138 1.945; H -1.057 -2.298 1.129; H -1.890 -0.478 2.008; H -1.204 -2.461 -0.445; H -1.316 0.516 -2.443; O -4.904 -2.811 -2.079; H -3.916 -2.814 -2.025; H -5.186 -3.606 -1.603; O -3.744 1.129 -0.325; H -4.523 0.542 -0.502; H -3.255 0.720 0.422; O -2.185 -2.579 -1.866; H -1.508 -2.895 -2.511; H -2.106 -1.597 -1.908; O -0.455 1.078 -3.797; H -0.731 0.648 -4.622; H 0.398 0.661 -3.575; O -0.774 2.888 5.017; H -1.112 2.905 4.089; H -1.309 3.539 5.496; O -0.004 -3.090 -3.479; H 0.546 -2.428 -3.014; H 0.439 -3.937 -3.313; O -3.846 3.518 1.075; H -4.653 3.570 1.608; H -3.947 2.702 0.529; O 0.109 -1.556 4.449; H -0.204 -0.828 5.043; H 0.649 -1.114 3.765; O -1.586 2.766 2.405; H -2.425 3.116 2.007; H -0.892 2.991 1.756; O -5.842 -0.495 -0.937; H -6.376 -0.745 -0.168; H -5.517 -1.351 -1.316; O -0.811 0.396 6.138; H -0.843 1.299 5.731; H -1.727 0.203 6.390; O -1.837 -2.043 2.690; H -2.616 -2.500 3.039; H -1.181 -1.956 3.437"}], "run_times": ["a search by a learned potential (OrbMol-v2, with a cheap continuum), with single points by B3LYP-D4 in C-PCM water in PySCF, 3 runs (3 to 15 atoms): 18 to 138 s each on 8 vCPUs (AMD EPYC).", "relaxation of the likeliest forms by B3LYP-D4 in C-PCM water, in PySCF, 4 runs (13 to 18 atoms): 286 to 454 s each on 8 vCPUs (AMD EPYC, Intel Xeon).", "a search by a learned potential (OrbMol-v2, with a cheap continuum), with single points and forces by B3LYP-D4 in C-PCM water in PySCF, 2 runs (16 to 18 atoms): 163 to 290 s each on 8 vCPUs (AMD EPYC, Intel Xeon).", "relaxation of the likeliest forms by B3LYP-D4 in C-PCM water, in PySCF (3 atoms): 17 s on 4 vCPUs (AMD EPYC).", "vibrations by B3LYP-D4 in C-PCM water, in PySCF, 3 runs (3 to 10 atoms): 5 to 283 s each on 4 vCPUs (AMD EPYC).", "def2-TZVPD single points in PySCF, in four functionals in SMD water, and in ωB97M-V also in C-PCM and a vacuum, 12 runs (1 to 18 atoms): 9 to 449 s each on 4 vCPUs (AMD EPYC, Intel Xeon).", "vibrations by B3LYP-D4 in C-PCM water, in PySCF, 4 runs (12 to 18 atoms): 114 to 312 s each on 16 vCPUs (AMD EPYC).", "a search of outer waters by a learned potential (OrbMol-v2, with a cheap continuum), 6 runs (37 to 54 atoms): 419 to 1,146 s each on 32 vCPUs (AMD EPYC).", "relaxation with outer waters by B3LYP-D4 in C-PCM water, in PySCF, 6 runs (37 to 54 atoms): 310 to 1,148 s each on 16 vCPUs (AMD EPYC, Intel Xeon).", "def2-TZVPD single points in PySCF, in three functionals in SMD water, 3 runs (49 to 54 atoms): 815 to 1,197 s each on 16 vCPUs (AMD EPYC).", "vibrations with outer waters by B3LYP-D4 in C-PCM water, in PySCF, 7 runs (37 to 51 atoms): 642 to 1,855 s each on 32 vCPUs (AMD EPYC, Intel Xeon).", "single point by B3LYP-D4 in C-PCM water, in PySCF (1 atoms): 11 s on 4 vCPUs (AMD EPYC).", "def2-TZVPD single points in PySCF, in three functionals in SMD water, 3 runs (37 atoms): 535 to 639 s each on 8 vCPUs (AMD EPYC, Intel Xeon).", "a search for forms with more bound waters by a learned potential (OrbMol-v2, with a cheap continuum), with single points by B3LYP-D4 in C-PCM water in PySCF (16 atoms): 34 s on 8 vCPUs (AMD EPYC)."]}